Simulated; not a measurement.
{"material": "amorphous Si₁₆Se₈₄", "family": "selector and phase-change alloys", "design": {"base": "Se", "second": "Si", "second_percent": 16, "third": null, "third_percent": 0, "fourth": null, "fourth_percent": 0}, "nominal_atomic_percent": {"Se": 84.0, "Si": 16.0}, "method": "One cell of this glass, which learned potentials quenched from the melt and DFT then relaxed. One cell's values scatter about the glass's. The melts were cooled under a load, which was chosen to bring six trial glasses near their measured densities. So fast a quench leaves more disorder than a real glass has, and the composition may really crystallise or unmix. VASP then calculated the cells in r²SCAN+rVV10 at one k-point, without spin. A cell counts as relaxed if no force is over 0.15 eV/Å. A learned potential proposes how the ions follow a strain or a field, and directions in which it slides are pinned. That can leave one cell's modulus a fifth too high. The moduli are Voigt's averages, an upper bound. Neighbours are counted within 0.4 Å of the sum of their covalent radii but not across four-membered rings, and their means are over the atoms. The mean bond length averages each kind of bond's median. The formation energy is from the elements' crystals and molecules, whose runs had their own cutoff and k-meshes, with no correction. The electrons' responses are plain r²SCAN's. The spectrum is of independent electrons on a finer mesh, with the empty bands raised by HSE06's shift. Tauc's line is fitted where α is 100,000 to 400,000 per cm. The index is at 1550 nm, from that spectrum alone. The index leaves out the defects' absorption, below the Tauc gap or under 0.25 eV in r²SCAN. A nearly gapless cell's index can be a fifth from the others'.", "check_against_measurements": {"summary": "Against measurements on chalcogenide films and glasses, this method's mean error, and its root-mean-square error in a change, were: density 3% low and 4% (32 cases, and 1 with no value); Young's modulus 14% low and 20% (32 cases); index 7% high and 11% (18 cases); dielectric constant κ 4% high and 24% (8 cases, and 2 with no value); Tauc gap 22% low and 29% (27 cases). Over amorphous materials of all sorts, they were 1% high and 2% for 50 bond lengths, and 1% high and 13% for 53 coordination numbers. Between like materials the Tauc gap did no better than predicting no change. There were too few cases to judge dielectric constant κ. No formation energy or thermal conductivity was compared.", "properties": {"density": {"bar": "met", "least_change_taken_as_resolved": "10%"}, "Young's modulus": {"bar": "missed, with an error in a change of 20%, against a bar of 13% and 44% for predicting no change", "least_change_taken_as_resolved": "22%"}, "refractive index": {"bar": "missed, with an error in a change of 11%, against a bar of 3.5% and 22% for predicting no change", "least_change_taken_as_resolved": "13%"}, "mean bond length": {"bar": "missed, with an error in a change of 2.7% among films, against a bar of 2% and 22% for predicting no change", "least_change_taken_as_resolved": "4%"}, "mean coordination number": {"bar": "missed, with an error in a change of 13% (15% among films), against a bar of 10% and 69% for predicting no change", "least_change_taken_as_resolved": "17%"}}, "failed": {"Tauc gap, between like materials": "an error in a change of 29%, against a bar of 9% and 24% for predicting no change"}}, "atoms_in_the_cell": {"Se": 84, "Si": 16}, "density_g_per_cm3": 3.787, "youngs_modulus_gpa": 10.02, "mean_coordination": 2.32, "mean_bond_length_angstrom": 2.319, "formation_energy_ev_per_atom": -0.16, "static_dielectric_constant": 6.481, "refractive_index": 2.32, "tauc_gap_ev": 1.829, "bulk_modulus_gpa": 9.826, "shear_modulus_gpa": 3.767, "electronic_dielectric_constant": 5.445, "hse06_gap_between_levels_at_gamma_ev": 2.135, "failures": [], "structure_from_the_learned_potential": {"cubic_cell_side_angstrom": 14.518, "positions_angstrom": {"Se": [[9.602, 7.2, 9.678], [13.739, 3.669, 1.281], [0.485, 1.303, 7.278], [5.611, 1.643, 8.934], [4.646, 5.364, 8.294], [11.061, 3.782, 9.773], [10.532, 13.283, 2.077], [12.919, 10.216, 13.15], [7.203, 9.905, 10.224], [2.229, 14.232, 4.351], [8.828, 12.959, 3.656], [3.596, 10.167, 9.011], [9.78, 14.095, 12.481], [9.964, 1.468, 5.528], [13.014, 3.188, 10.976], [5.758, 7.648, 13.304], [0.263, 5.082, 8.107], [7.894, 9.877, 1.044], [6.714, 0.041, 14.49], [7.228, 8.159, 7.235], [10.904, 3.519, 6.081], [5.051, 8.988, 10.493], [10.054, 5.817, 12.918], [13.86, 14.267, 10.209], [2.938, 8.155, 5.79], [7.578, 6.046, 10.335], [0.405, 1.703, 1.706], [2.824, 1.345, 10.815], [10.94, 5.266, 2.631], [1.507, 8.658, 12.587], [2.819, 5.851, 0.843], [12.26, 14.197, 3.352], [4.596, 12.151, 1.739], [3.789, 13.541, 7.296], [9.097, 10.828, 4.624], [11.646, 0.767, 13.241], [3.138, 3.623, 0.147], [10.902, 7.102, 6.11], [10.508, 3.54, 13.573], [10.011, 11.025, 6.772], [8.927, 3.121, 0.711], [1.413, 1.253, 12.759], [6.535, 1.865, 11.134], [5.467, 4.375, 3.048], [14.39, 10.369, 9.671], [5.747, 14.189, 4.161], [1.284, 4.751, 11.921], [0.539, 1.299, 4.906], [7.25, 12.971, 7.512], [11.679, 8.976, 2.889], [0.634, 9.373, 1.667], [11.06, 11.628, 10.145], [1.659, 12.182, 12.501], [5.003, 8.148, 2.46], [13.21, 13.675, 13.98], [13.667, 12.316, 3.504], [5.45, 10.769, 5.089], [4.251, 10.675, 14.451], [2.391, 8.394, 8.03], [1.702, 3.206, 7.95], [12.297, 10.634, 6.57], [3.058, 6.205, 11.365], [5.273, 12.962, 10.781], [7.919, 4.809, 6.678], [13.207, 12.723, 7.182], [7.747, 11.167, 12.123], [2.672, 2.368, 2.044], [12.95, 6.908, 10.6], [6.302, 1.726, 5.175], [13.083, 3.454, 5.172], [10.02, 13.741, 10.188], [8.288, 2.156, 4.029], [14.342, 6.47, 3.827], [3.674, 4.705, 4.533], [6.869, 2.453, 14.359], [6.661, 5.848, 0.056], [4.433, 0.224, 13.924], [1.119, 13.111, 2.575], [8.328, 7.353, 3.747], [13.236, 6.846, 0.15], [3.606, 11.295, 3.703], [9.012, 9.725, 13.5], [4.726, 4.756, 10.636], [4.683, 6.565, 5.592]], "Si": [[10.948, 5.798, 10.816], [6.794, 6.106, 8.204], [4.766, 0.499, 11.682], [14.22, 5.022, 10.318], [14.355, 8.742, 14.135], [0.203, 13.893, 12.287], [5.537, 13.874, 8.722], [5.552, 12.851, 5.998], [13.551, 7.839, 2.19], [13.138, 12.262, 9.421], [0.287, 10.457, 11.901], [10.606, 7.193, 3.83], [8.622, 6.857, 5.949], [4.959, 6.039, 1.576], [5.793, 9.101, 0.53], [13.046, 4.68, 3.24]]}}, "structure_relaxed_by_dft": {"cubic_cell_side_angstrom": 14.59, "positions_angstrom": {"Se": [[9.631, 7.141, 9.758], [13.63, 3.566, 1.328], [0.606, 1.311, 7.35], [5.585, 1.661, 9.015], [4.666, 5.378, 8.367], [11.051, 3.646, 10.033], [10.701, 13.703, 2.11], [12.941, 10.225, 13.194], [7.286, 9.979, 10.228], [2.27, 14.199, 4.414], [8.935, 13.254, 3.587], [3.617, 10.163, 9.026], [9.814, 14.219, 12.544], [10.082, 1.458, 5.616], [13.129, 3.126, 11.047], [5.706, 7.736, 13.33], [0.261, 5.078, 8.143], [7.915, 9.911, 0.998], [6.721, 0.04, 14.518], [7.256, 8.2, 7.308], [11.034, 3.501, 6.222], [5.149, 8.976, 10.422], [10.08, 5.848, 13.051], [13.888, 14.326, 10.236], [3.113, 8.172, 5.727], [7.566, 6.05, 10.434], [0.384, 1.697, 1.801], [2.798, 1.403, 10.907], [10.961, 5.275, 2.73], [1.473, 8.729, 12.598], [2.788, 5.862, 0.784], [12.469, 14.293, 3.541], [4.875, 12.184, 1.865], [3.833, 13.66, 7.303], [9.185, 11.041, 4.354], [11.698, 0.801, 13.288], [3.114, 3.626, 0.105], [10.968, 7.128, 6.192], [10.553, 3.633, 13.802], [9.977, 11.098, 6.56], [8.884, 3.194, 0.792], [1.381, 1.232, 12.832], [6.507, 1.832, 11.213], [5.506, 4.379, 2.966], [14.419, 10.457, 9.677], [5.827, 14.305, 4.192], [1.271, 4.793, 11.972], [0.638, 1.302, 4.961], [7.299, 13.094, 7.6], [11.802, 8.941, 2.916], [0.611, 9.39, 1.641], [11.061, 11.705, 10.189], [1.6, 12.222, 12.551], [4.991, 8.141, 2.445], [13.238, 13.741, 13.994], [13.827, 12.373, 3.47], [5.49, 10.838, 5.251], [4.333, 10.821, 0.025], [2.464, 8.427, 7.957], [1.772, 3.251, 7.946], [12.296, 10.786, 6.491], [3.056, 6.227, 11.452], [5.221, 13.026, 10.826], [7.967, 4.854, 6.766], [13.176, 12.855, 7.2], [7.77, 11.242, 12.13], [2.639, 2.446, 2.054], [12.95, 6.834, 10.673], [6.401, 1.79, 5.166], [13.171, 3.438, 5.232], [10.03, 13.832, 10.255], [8.424, 2.163, 4.089], [14.442, 6.409, 3.81], [3.753, 4.686, 4.492], [6.868, 2.474, 14.469], [6.589, 5.88, 14.527], [4.427, 0.215, 14.021], [1.205, 13.226, 2.544], [8.399, 7.445, 3.832], [13.379, 6.815, 0.122], [3.725, 11.356, 3.764], [8.963, 9.722, 13.494], [4.738, 4.787, 10.71], [4.8, 6.506, 5.614]], "Si": [[10.945, 5.737, 10.93], [6.81, 6.137, 8.284], [4.722, 0.494, 11.763], [14.267, 4.983, 10.349], [14.405, 8.764, 14.172], [0.173, 13.954, 12.306], [5.54, 13.964, 8.783], [5.63, 12.972, 6.044], [13.66, 7.792, 2.178], [13.132, 12.331, 9.431], [0.219, 10.513, 11.92], [10.675, 7.222, 3.912], [8.681, 6.913, 6.04], [4.931, 6.049, 1.511], [5.795, 9.133, 0.534], [13.068, 4.649, 3.285]]}}, "run_times": ["melt and quench on a learned NEP in LAMMPS, and an anneal on PET-MAD-S 1.6, 6 runs (100 atoms): 663 to 718 s each on 4 vCPUs (Intel Xeon).", "r²SCAN+rVV10 relaxation in VASP, 6 runs (100 atoms): 572 to 1,681 s each on 16 vCPUs (AMD EPYC, Intel Xeon).", "r²SCAN response to a field in VASP, 4 runs (100 atoms): 1,222 to 3,058 s each on 16 vCPUs (AMD EPYC, Intel Xeon).", "r²SCAN+rVV10 force constants in VASP, 4 runs (100 atoms): 695 to 868 s each on 16 vCPUs (AMD EPYC, Intel Xeon).", "r²SCAN+rVV10 elastic constants in VASP, 6 runs (100 atoms): 772 to 1,872 s each on 16 vCPUs (AMD EPYC, Intel Xeon).", "HSE06 levels in VASP, 4 runs (100 atoms): 186 to 275 s each on 16 vCPUs (AMD EPYC).", "r²SCAN optical spectrum in VASP, 4 runs (100 atoms): 591 to 948 s each on 16 vCPUs (AMD EPYC)."]}